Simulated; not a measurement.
{"formula": "Yb4Mg3H14", "space_group": "P-62m", "property": "surface energy and band edges", "of": {"face": "(2 0 -2 1)", "terminations": ["4 H (out of 5 H), with H at 0.40 Å beneath it as cut", "H (out of 5 H), with H at 0.36 Å beneath it as cut"]}, "method": {"name": "r²SCAN on a slab", "program": "dft", "known_error": "In our r²SCAN tests on ten faces, ionisation energies were 0.8 eV too low on average and up to 1.7 (MgO and ZnO), and seven faces' affinities 0.4 eV off on average and up to 1.2; the surface energy is untested."}, "notes": ["The band edges given are the crystal's own.", "The surface stress is rough: in our test on one face of a metal, it went from 0.8 to 1.9 N/m with the mesh and the thickness.", "The cut shares one plane's atoms unevenly between the two sides, and a face that ends in a whole plane can have very different values.", "The cut breaks 18.1 Yb–H (2.25 to 2.40 Å) and 10.2 Mg–H (1.81 to 2.32 Å) bonds per nm², for the two new faces together.", "The slab's two sides differ, so its energy and stress are their means, and any pair of numbers is in the order of the terminations.", "The slab is bare and stoichiometric. A learned potential (PET-OMat) chose its cut and starting positions, from which r²SCAN relaxed it, with its middle held. A reconstruction may have been missed.", "The remaining notes are on the crystal's structure and ground state.", "r²SCAN binds trivalent Yb too weakly, by about 0.6 eV for each Yb atom beyond its usual error, and divalent YbCl₂ by 0.4, in our tests against measurement.", "r²SCAN puts ytterbium's filled 4f states too high, so the real gap may be much wider than r²SCAN's.", "With spin–orbit coupling a gap in r²SCAN is usually too narrow, so it needn't be nearer the real one than the gap without."], "caution": "Some of these results are doubtful; see the notes after them.", "structure": {"cell": {"a": 6.115, "c": 6.712}, "sites": [["Yb", "2c", "1/3", "2/3", 0], ["Yb", "2e", 0, 0, 0.2339], ["Mg", "3g", 0.4383, 0, 0.5], ["H", "2d", "1/3", "2/3", 0.5], ["H", "3f", 0.7367, 0, 0], ["H", "3g", 0.7739, 0, 0.5], ["H", "6i", 0.382, 0, 0.2163]], "relaxed_in": "r²SCAN", "starting_structure": "a calculated one from the Materials Project", "slab": {"atoms": 168, "thickness_A": 19.7, "surface_cell": {"a": 6.11, "b": 14.75, "gamma": 78.0}}}, "values": {"mean_surface_energy_J_per_m2": null, "ionisation_energy_eV": [3.23, 2.77], "electron_affinity_eV": [2.5, 2.04], "work_function_eV": [3.16, 2.7], "mean_tensile_surface_stress_averaged_over_directions_N_per_m": 1.0, "outer_atoms_move_out_from_slab_middle_A": [{"H": {"least": -0.28, "greatest": -0.07}}, {"H": -0.32}]}, "ground_state": {"method": "r²SCAN", "program": "dft", "energy_above_hull_meV_per_atom": 14, "magnetic_order": "none"}, "notes_on_the_results": {"notes": ["Relaxed in a learned potential, the crystal would itself distort in this face's cell. That may have lowered the surface energy by up to 0.33 J/m², so it isn't given as a value. The slab's free planes may have distorted too, so its other values are less sure.", "Relaxing moves H atoms by up to 2.2 Å, so the values are of a face that has rearranged, and may no longer end as it was cut.", "The slab has next to no gap, because its faces have states of their own or charge passes between them. Moments or a larger reconstruction could open a gap and lower the energy.", "A calculation of the band edges in HSE06 failed.", "The values leave out spin–orbit coupling, which takes the crystal's gap from 0.74 to 0.40 eV, and can move both band edges.", "Another cut of this face, which the learned potential puts about as low or lower, wasn't calculated to the end or failed a check."]}, "run_times": {"this_property": ["The learned potential PET-OMat, first guess at the structure, which DFT may not use (21 atoms): 7 s on 4 vCPUs (Intel Xeon).", "The learned potential PET-OMat, screening and relaxations of candidate slabs, 4 runs (at most 128 atoms): from 2.7 min (1 face) to 20 min (12 faces) on 16 vCPUs, summing to 37 min.", "r²SCAN single point, 35 runs: from 12 s (21 atoms, 810 k-points) to 12 min (210 atoms, 30 k-points, cell with vacuum) on 16 vCPUs (AMD EPYC), summing to 1.8 h.", "r²SCAN single point, 4 runs (21 atoms): from 16 s (150 k-points) to 58 s (180 k-points) on 4 vCPUs (AMD EPYC), summing to 2.5 min.", "r²SCAN relaxation in a fixed cell, 14 runs (cell with vacuum): from 52 s (63 atoms, 24 k-points, 2 steps) to 9.6 min (168 atoms, 18 k-points, 9 steps) on 16 vCPUs (AMD EPYC), summing to 55 min.", "r²SCAN single point with band energies, 3 runs (bands at 17 k-points, cell with vacuum): from 5.4 min (126 atoms, 45 k-points) to 11 min (168 atoms, 36 k-points) on 16 vCPUs (AMD EPYC), summing to 26 min.", "r²SCAN single point with band energies, 2 runs (21 atoms, bands at 1 k-point): 9 s (100 k-points) and 13 s (5×5×5 k-mesh) on 4 vCPUs (AMD EPYC).", "HSE06 single point with band energies (21 atoms, 100 k-points, bands at 5 k-points): 2.2 min on 16 vCPUs (AMD EPYC).", "HSE06 single point, with its SCF unconverged, 4 runs (105 atoms, 8 k-points, cell with vacuum): 33 to 45 min each on 32 vCPUs (AMD EPYC), summing to 2.6 h.", "Together these used 144 vCPU-hours.", "These runs were for 8 cuts of its faces together."]}}